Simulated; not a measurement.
{"step": "CH3CH2C(O)CHCCC* + O* → CH3CHC(O)CHCCC* + OH*", "face": "Ir(211)", "about": "Part of a network of reactions for the thermal atomic layer deposition of Ir on itself. The slab was cut from the crystal at rev-vdW-DF2's lattice (a = 3.859 Å), and is 8.5 Å thick, with its lowest 50% of atoms held. It has (111) terraces three atoms wide, between (100) steps. In rev-vdW-DF2's tests of this slab with Cl, CO and an adatom, a finer k-mesh than the energies' moved an energy of adsorption by up to 0.008 eV (0.4%), a wider cell (where the site was the same) by 0.009 eV (0.5%), and more held layers by 0.02 eV (1.2%), where the percentages are of those energies' mean size.", "method": "Plane-wave PAW DFT in our DFT code. rev-vdW-DF2 made the structures and vibrations, from starts that learned potentials proposed, and r²SCAN+rVV10, optB88-vdW and RPBE are single points on those structures. optB88-vdW is close kin to rev-vdW-DF2, so their agreement shows little, and RPBE has no dispersion, so it binds large fragments too weakly. A star marks what is adsorbed. Each fragment is alone in its cell on a clean face, where a film that grows is crowded and rough. Energies are electronic, with no zero-point energy unless they say so. The slab is Ir72, with its lowest 36 atoms held, in a cell of 1.09 nm² by 27.5 Å, with a dipole correction. Its k-mesh is 2×2 shifted for structures and 3×3 shifted for energies, which are extrapolated from a Gaussian smearing of 0.2 eV. Each energy had a search for lower electronic states. rev-vdW-DF2's also tested for a magnet, and the other methods have spin only where it found one. Wavenumbers are with the slab held still, so by the reduced mass the stretch of a bond to one of its atoms is too low, by up to about half where that atom is much the lighter. Reactants and products are each at their lowest found, and apart, from runs that aren't among those timed here. Atoms count as bonded within 1.22 times the sum of their covalent radii plus 0.1 Å, and hollows of different stacking aren't told apart.", "search": "The learned potential PET-MAD began 18 scans and 40 guesses with the bonds half made, and refined the lowest, which it also tried at 24 other places. Another learned potential climbed from 32 copies of the lowest tops. DFT tried 4 of the lowest paths, and a lower one may exist. Moves between sites and conformers are taken to be faster than the step. One calculator jumped between all these structures, which is the likely cause of any warning on its trajectory's energy.", "known_errors": ["Against 15 barriers of small molecules on Ru, Rh, Ir and NiAl, derived from measurements (three are those of functionals that match molecular beams, one of them RPBE), the mean absolute error was 0.41 eV (46% of the mean size) in rev-vdW-DF2, 0.50 (55%) in r²SCAN+rVV10, 0.35 (39%) in optB88-vdW and 0.16 (18%) in RPBE. On average rev-vdW-DF2 put the 7 from the gas 0.56 eV (77%) too low, the 5 splittings on the surface 0.29 eV (31%) too low and the 3 recombinations 0.28 eV (22%) too high. In rev-vdW-DF2, 29 differences between them of over 0.2 eV (0.87 on average) were 58% off, and 86% had the right sign. So rev-vdW-DF2 missed our pass mark (0.2 eV and 25%, with differences under 50% off and 85% right in sign). RPBE met it. Trends between faces are barely tested. No measured case had a halogen, a precursor or a large ligand, or was on Mo or a silicide.", "A random 162 steps were searched again on PET-MAD alone, about three times as hard and from another seed. In rev-vdW-DF2 its top was over 0.1 eV lower (about 14% of a typical barrier) in 24, and that much higher in 11. Only 10 of the lower ones were converged saddles that lead to the products, and those were at most 0.5 eV lower.", "As a test of the program alone, VASP made r²SCAN+rVV10 single points on the same structures for 1099 steps of smaller fragments without spin. Its barriers differed from our DFT code's by a mean 0.004 eV (0.6% of their mean size), and by at most 0.03."], "outcome": "The top is a saddle that was converged on DFT's forces, with a negative curvature along its mode. DFT relaxations from its two sides gave the structures before and after it. Those could stop at 0.05 eV/Å, so either may be a shelf and no true minimum.", "top_above_the_reactants_eV": {"rev-vdW-DF2": 1.58, "r²SCAN+rVV10": 1.56, "optB88-vdW": 1.63, "RPBE": 1.9, "range": "0.34 eV, 20% of their mean size (0.07 eV without RPBE)"}, "reaction_energy_eV": {"rev-vdW-DF2": -0.17, "r²SCAN+rVV10": -0.33, "optB88-vdW": -0.02, "RPBE": 0.35, "range": "0.68 eV, 313% of their mean size (0.31 eV without RPBE)", "signs": "differ, but only by RPBE's"}, "rates": {"about": "By transition-state theory, at kT/h over the highest in free energy of the top and the two sides, with no tunnelling, diffusion or count of equivalent paths. Where two fragments meet, a constant is per site, and is to be multiplied by both coverages. The adsorbate's atoms vibrate harmonically on a rigid slab, with imaginary modes and those under 50 cm⁻¹ raised to that, which understates the entropy of what is loosely bound.", "°C": [200, 300, 400], "forward": {"rev-vdW-DF2_zero_point_change_to_the_top_eV": -0.17, "rev-vdW-DF2_prefactor_over_the_top_at_300_°C_per_s": "1.9e+12", "log10_rate_constant_per_s": {"rev-vdW-DF2": [-2.8, -0.1, 1.8], "r²SCAN+rVV10": [-2.6, 0.0, 1.9], "optB88-vdW": [-3.4, -0.6, 1.3], "RPBE": [-6.3, -3.0, -0.7], "range": [3.7, 3.0, 2.6], "range_without_RPBE": [0.8, 0.6, 0.6]}}, "backward": {"rev-vdW-DF2_zero_point_change_to_the_top_eV": -0.11, "rev-vdW-DF2_prefactor_over_the_top_at_300_°C_per_s": "6.2e+12", "log10_rate_constant_per_s": {"rev-vdW-DF2": [-4.7, -1.7, 0.5], "r²SCAN+rVV10": [-6.2, -2.9, -0.6], "optB88-vdW": [-3.7, -0.8, 1.2], "RPBE": [-2.6, 0.1, 2.0], "range": [3.6, 3.0, 2.6], "range_without_RPBE": [2.5, 2.1, 1.8]}}}, "in_rev-vdW-DF2": {"apart": {"CH3CH2C(O)CHCCC*": "C to 3 Ir; C to 2 Ir; C to 1 Ir; O to 1 Ir", "O*": "O to 2 Ir", "CH3CHC(O)CHCCC*": "C to 2 Ir (×3); C to 1 Ir (×3); O to 1 Ir", "OH*": "O to 2 Ir"}, "along_the_path": {"before": {"eV_against_the_top_on_the_structures_mesh": -1.22, "parting_C8–H10_Å": 1.1, "forming_H10–O15_Å": 4.72, "bonded": "C to 2 Ir (×2); C to 1 Ir; O to 1 Ir; O to 2 Ir"}, "top": {"eV_against_the_top_on_the_structures_mesh": 0.0, "parting_C8–H10_Å": 1.45, "forming_H10–O15_Å": 1.2, "bonded": "C to 2 Ir (×2); C to 1 Ir; O to 2 Ir (×2)"}, "after": {"eV_against_the_top_on_the_structures_mesh": -0.43, "parting_C8–H10_Å": 3.26, "forming_H10–O15_Å": 0.98, "bonded": "C to 2 Ir (×2); C to 1 Ir; O to 2 Ir (×2)"}}, "at_the_top": {"bonds_to_the_slab_Å": {"C1–Ir(s)": [1.95, 1.95], "C2–Ir(s)": [2.17, 2.19], "C3–Ir(s)": [1.99], "O7–Ir(s)": [2.14, 2.27], "O15–Ir(s)": [2.02, 2.02]}, "own_bonds_Å": {"C1–C2": 1.42, "C2–C3": 1.43, "C3–C4": 1.36, "C4–C6": 1.44, "C6–O7": 1.35, "C6–C8": 1.41, "C8–C11": 1.51, "H10–O15": 1.2}, "bader_charge_e": -1.51, "bader_charges_e": {"C1": -0.32, "C2": -0.2, "C3": -0.13, "C4": 0.01, "C6": 0.57, "O7": -1.03, "C8": -0.11, "C11": 0.04, "O15": -0.89}, "work_function_eV": {"clean": 5.53, "with_it": 4.82}, "d_band_centre_of_the_bonded_atoms_when_clean_eV": -2.03, "largest_move_of_a_slab_atom_Å": 0.14, "wavenumbers_cm-1": "1283i 75 89 142 155 182 209 229 251 297 316 342 391 420 475 513 538 567 585 594 641 676 789 851 857 921 994 1024 1084 1138 1180 1204 1246 1294 1330 1370 1433 1444 1478 1531 2931 2989 3014 3027 3054", "structure_Å": "C1 0.00 0.00 0.86; C2 0.87 1.05 0.45; C3 1.66 2.09 1.02; C4 1.83 2.58 2.28; H5 1.27 2.14 3.11; C6 2.57 3.80 2.55; O7 3.58 4.21 1.76; C8 2.15 4.75 3.50; H9 2.94 5.44 3.83; H10 1.68 5.67 2.49; C11 1.05 4.47 4.49; H12 1.36 3.78 5.28; H13 0.73 5.40 4.98; H14 0.16 4.04 4.00; O15 1.64 6.38 1.52; Ir(s) 0.42 -1.74 0.08; Ir(s) -1.78 0.06 0.08; Ir(s) -0.24 1.86 -1.26; Ir(s) 1.88 0.14 -1.24; Ir(s) 2.26 2.78 -0.75; Ir(s) 2.57 5.32 0.06; Ir(s) 4.67 3.49 0.06; Ir(s) 0.35 6.99 0.10"}}, "run_times": ["a search for a fragment's poses with the learned potential PET-MAD (86 atoms): 1,953 s on 16 vCPUs (Intel Xeon).", "a search for a step's saddles with the learned potential PET-MAD (87 atoms): 2,153 s on 16 vCPUs (Intel Xeon).", "rev-vdW-DF2 search for a saddle and its ends in our DFT code, with the learned potential PET-MAD choosing the steps, 2 runs (87 atoms): 635 to 1,112 s each on 16 vCPUs (AMD EPYC).", "rev-vdW-DF2 relaxation of a slab in our DFT code (72 atoms): 37 s on 16 vCPUs (AMD EPYC).", "rev-vdW-DF2 single point on a slab in our DFT code, with a search for lower electronic states, 3 runs (72 to 87 atoms): 43 to 573 s each on 16 vCPUs (AMD EPYC, Intel Xeon).", "r²SCAN+rVV10 single point on a slab in our DFT code, with a search for lower electronic states, 2 runs (72 to 87 atoms): 302 to 371 s each on 16 vCPUs (AMD EPYC, Intel Xeon).", "optB88-vdW single point on a slab in our DFT code, with a search for lower electronic states, 2 runs (72 to 87 atoms): 59 to 76 s each on 16 vCPUs (AMD EPYC).", "RPBE single point on a slab in our DFT code, with a search for lower electronic states, 2 runs (72 to 87 atoms): 53 to 63 s each on 16 vCPUs (AMD EPYC, Intel Xeon).", "searches for saddles and their ends with a learned potential, and not DFT (87 atoms): 35 s on one shared H100.", "rev-vdW-DF2 force constants of an adsorbate by finite differences in our DFT code, 3 runs (87 atoms): 707 to 2,118 s each on 16 vCPUs (Intel Xeon)."]}